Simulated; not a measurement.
{"formula": "Rb3Ti3O(PO4)3(P2O7)", "space_group": "Pca2_1", "property": "the band gap in the modified Becke–Johnson potential, a semilocal stand-in for a hybrid", "method": {"name": "the mBJ potential, starting from the crystal as relaxed in r²SCAN", "program": "VASP 6.6.1", "run_in": "mBJ", "in_general": "Tran and Blaha's potential (2009) is made for gaps. It is self-consistent on the ground state's structure and magnetic order, without spin–orbit coupling. In our tests against measured gaps, it erred by 0.2 eV without bias for 29 common s–p semiconductors, where r²SCAN was 0.55 too low. mBJ averaged 0.7 too low for wide-gap insulators, 0.4 for empty d shells and 1.3 for copper(I). Open d shells can be far off. VASP gives the potential and its levels, and our own scripts find the band edges.", "caveats": ["The authors of mBJ fitted its two parameters to the measured band gaps of 23 solids, and this crystal may have been among them."]}, "values": {"band_gap_in_mBJ_in_eV": 3.26, "excess_of_the_least_direct_gap_over_the_band_gap_in_mBJ_in_eV": 0.02}, "structure": {"cell": {"a": 18.358, "b": 6.316, "c": 14.847}, "sites": [["Rb", "4a", 0.1486, 0.1321, 0], ["Rb", "4a", 0.1534, 0.1291, 0.5536], ["Rb", "4a", 0.176, 0.1513, 0.2785], ["Ti", "4a", 0.0444, 0.7439, 0.1528], ["Ti", "4a", 0.0514, 0.7441, 0.3897], ["Ti", "4a", 0.1476, 0.7524, 0.7811], ["P", "4a", 0.0025, 0.2457, 0.4204], ["P", "4a", 0.0101, 0.755, 0.6236], ["P", "4a", 0.1024, 0.2547, 0.7775], ["P", "4a", 0.2225, 0.641, 0.1284], ["P", "4a", 0.2269, 0.6437, 0.4373], ["O", "4a", 0.0164, 0.7587, 0.0198], ["O", "4a", 0.0285, 0.759, 0.5236], ["O", "4a", 0.0358, 0.4407, 0.1469], ["O", "4a", 0.0393, 0.0562, 0.1481], ["O", "4a", 0.0487, 0.4408, 0.3974], ["O", "4a", 0.0509, 0.0558, 0.3958], ["O", "4a", 0.0537, 0.2527, 0.8612], ["O", "4a", 0.0593, 0.2512, 0.6895], ["O", "4a", 0.067, 0.7594, 0.8627], ["O", "4a", 0.0705, 0.7481, 0.2696], ["O", "4a", 0.0818, 0.762, 0.6781], ["O", "4a", 0.1477, 0.7469, 0.117], ["O", "4a", 0.1509, 0.4527, 0.7795], ["O", "4a", 0.1546, 0.0645, 0.7805], ["O", "4a", 0.1556, 0.755, 0.4124], ["O", "4a", 0.2112, 0.7593, 0.8881], ["O", "4a", 0.2219, 0.4058, 0.1316], ["O", "4a", 0.2277, 0.4089, 0.4316], ["O", "4a", 0.2341, 0.7237, 0.5405], ["O", "4a", 0.2358, 0.7554, 0.7039]], "relaxed_in": "r²SCAN", "starting_structure": "a measured one from the Crystallography Open Database"}, "notes_on_the_results": {"notes": ["Band gap in mBJ, by VASP, on the structure that r²SCAN gave: 3.26 eV, indirect, from Γ to the zone-boundary point k = (0.5, 0.5, 0). The least direct gap is 3.28 eV, at Γ. Here k is in the reciprocal axes of the conventional cell.", "The potential's strength c, which follows from the cell's mean of |∇ρ|/ρ, is 1.46. Becke and Johnson's own potential has c = 1.", "Band gap in r²SCAN itself, by our DFT code in the ground state: 3.07 eV, indirect, from Γ to a point near k = (0, 0.33, 0)."]}, "run_times": {"this_calculation": ["VASP, mBJ ground state and band-edge search (124 atoms, 6 k-points): 4.5 h on 60 vCPUs (AMD EPYC)."]}}